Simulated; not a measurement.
{"formula": "FeNbF6", "space_group": "P-1", "property": "dielectric response", "method": {"name": "r²SCAN+U (U = 2.5 eV on Fe) finite displacements for the vibrations and the Born charges, by forces and Berry phases, and HSE06 perturbation theory for the electronic permittivity, at 0 K, in its magnetic order", "program": "dft", "known_error": "In our tests of this method on magnetic insulators in which HSE06 gave a value, most of them with a U, the electronic permittivity was typically 5% from the measured one (12 crystals, whose mean errors reached 10%), and the static one typically 7% (15, many measured at room temperature, whose mean errors reached 21%), but no tested crystal had a moment on a 4d or 5d metal."}, "notes": ["Perturbation theory here doesn't take r²SCAN with spin, so the electronic permittivity is HSE06's, on the same structure.", "The indices and the reflectance, at normal incidence, hold well below the gap and above the vibrations, and the polarisability is by Clausius and Mossotti's relation. A single permittivity is a mean over directions, and the single index and the reflectance follow from the mean electronic permittivity. The principal indices are listed lowest first, and the birefringence is their spread.", "Tensors have x along a and y in the plane of a and b, and a Born tensor is that of the atom at its site's listed position, with a row for each direction of the field. An element's sites are numbered in the structure's order.", "The listed frequencies are harmonic, at Γ and transverse, with each degenerate set given once. Stability away from Γ wasn't calculated.", "The remaining notes are on the crystal's structure and ground state.", "r²SCAN+U can choose the wrong magnetic order, or give one to a crystal that really has none."], "caution": "Some of these results are doubtful; see the notes after them.", "values": {"static_permittivity": 6.41, "electronic_permittivity": 2.39, "ionic_permittivity": 4.02, "refractive_index": 1.55, "principal_refractive_indices": [1.53, 1.537, 1.567], "birefringence": 0.037, "reflectance_below_the_gap": 0.046, "electronic_polarisability_Å3_per_formula_unit": 8.63, "static_permittivity_tensor": [[6.66, -0.38, -0.12], [-0.38, 6.38, -0.31], [-0.12, -0.31, 6.19]], "electronic_permittivity_tensor": [[2.35, 0, -0.02], [0, 2.38, -0.04], [-0.02, -0.04, 2.44]], "born_charges_e": [{"site": "Fe", "mean": 2.54, "tensor": [[2.61, -0.23, 0.16], [0.39, 2.31, 0.14], [0.24, -0.01, 2.71]]}, {"site": "Nb", "mean": 4.59, "tensor": [[4.48, 0.3, -0.22], [-0.42, 4.59, -0.17], [-0.21, -0.22, 4.71]]}, {"site": "F1", "mean": -1.19, "tensor": [[-0.66, 0.15, -0.12], [0.17, -1.68, 0.85], [-0.13, 0.86, -1.22]]}, {"site": "F2", "mean": -1.18, "tensor": [[-1.62, 0.32, 0.81], [0.38, -0.74, -0.32], [0.77, -0.25, -1.19]]}, {"site": "F3", "mean": -1.2, "tensor": [[-1.27, -0.5, -0.67], [-0.53, -1.03, -0.51], [-0.65, -0.49, -1.29]]}], "infrared_active_frequencies_cm-1": [123, 139, 165, 187, 193, 212, 277, 291, 346, 491, 504, 534], "permittivity_that_each_adds": [0.62, 0.52, 0.19, 0.4, 0.22, 0.39, 0.17, 0.13, 0.07, 0.47, 0.41, 0.42], "other_optical_frequencies_cm-1": [93, 101, 175, 211, 228, 252, 277, 472, 627], "highest_polar_longitudinal_frequency_cm-1": 670}, "structure": {"cell": {"a": 5.175, "b": 5.207, "c": 5.78, "alpha": 90.36, "beta": 119.16, "gamma": 118.04}, "sites": [["Fe", "1a", 0, 0, 0], ["Nb", "1g", 0, 0.5, 0.5], ["F", "2i", 0.1159, 0.2617, 0.7498], ["F", "2i", 0.1182, 0.3742, 0.2622], ["F", "2i", 0.5044, 0.1304, 0.2514]], "relaxed_in": "r²SCAN+U (U = 2.5 eV on Fe)", "starting_structure": "a measured one from the Crystallography Open Database"}, "ground_state": {"method": "r²SCAN+U", "program": "dft", "energy_above_hull_meV_per_atom": 2, "magnetic_order": "ferrimagnetic"}, "notes_on_the_results": {"notes": ["Of the 4.02 that the ions add to the mean permittivity, 0.62 comes from the vibration at 123 cm⁻¹ (kinetic energy 89% F), 0.52 from that at 139 cm⁻¹ (88% F) and 0.47 from that at 491 cm⁻¹ (81% F and 17% Nb). The polar vibrations' mean frequency, weighted by what each adds and taken over inverse squares, is 191 cm⁻¹.", "The lowest optical vibration's kinetic energy is 100% F, and the highest one's 100% F.", "Where the gap without exact exchange is narrow or closed, as it is here, HSE06's electronic permittivity can be far off.", "The structure's symmetry forbids piezoelectricity.", "For comparison, the crystal was relaxed again and calculated wholly in PBEsol, with a U of 3.5 eV on Fe and 3.5 eV on Nb. Its volume there is 7.5% larger. That gives a mean electronic permittivity of 2.51 and a static one of 6.37, with the lowest vibration at 49 cm⁻¹. That relaxation, and any run in PBEsol with phonons or Berry phases, count in this record's times, but not in its values.", "The remaining notes are on the crystal's structure and ground state.", "The crystal has moments on Nb, which has no U, and in our tests on such compounds the gap in r²SCAN+U was typically a third of HSE06's."]}, "run_times": {"this_property": ["r²SCAN+U finite-difference Γ-point phonons with their ground state (8 atoms, 6×6×6 k-mesh, spin-polarised): 11 min on 16 vCPUs (AMD EPYC).", "r²SCAN+U single point with Berry-phase polarisation, 25 runs (8 atoms, 7×7×7 k-mesh, spin-polarised): 37 s to 1.7 min each on 16 vCPUs, summing to 26 min.", "HSE06 single point (8 atoms, 80 k-points, spin-polarised): 3.1 min on 16 vCPUs (AMD EPYC).", "HSE06 DFPT permittivity and Born charges with their ground state (8 atoms, 80 k-points, 96-point k-mesh for the field's response in a reduced basis, 3×3×3 k-mesh for the exact exchange in that response, spin-polarised): 34 min on 32 vCPUs (AMD EPYC).", "PBEsol+U single point, 4 runs (8 atoms, spin-polarised): from 5 s (48 k-points, light settings) to 18 s (100 k-points) on 4 vCPUs, summing to 46 s.", "PBEsol+U single point (8 atoms, 7×7×7 k-mesh, spin-polarised): 12 s on 16 vCPUs (AMD EPYC).", "PBEsol+U search for the lowest filling of the orbitals, 2 runs (8 atoms, 3×3×3 k-mesh, spin-polarised, light settings): 8 to 30 s each on 4 vCPUs.", "PBEsol+U relaxation (8 atoms, 100 k-points, spin-polarised, 11 steps): 15 s on 16 vCPUs (AMD EPYC).", "PBEsol+U single point with band energies, 2 runs (8 atoms, 7×7×7 k-mesh, spin-polarised): 13 s (bands at 51 k-points) and 20 s (bands at 261 k-points) on 16 vCPUs (AMD EPYC).", "PBEsol+U DFPT Γ-point phonons, permittivity and Born charges with their ground state (8 atoms, 5×5×5 k-mesh, 6×6×6 k-mesh for the field's response in a reduced basis, spin-polarised): 3.9 min on 16 vCPUs (AMD EPYC).", "Together these used 30 vCPU-hours."]}}